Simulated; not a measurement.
{"formula": "Dy3Cu3Sb4", "space_group": "I-43d", "property": "band gap under pressure", "method": {"name": "r²SCAN, from cells of slightly less and more volume with the shape and atoms relaxed, at 0 K", "program": "our DFT code", "known_error": "In our tests of r²SCAN on nine mostly stiff crystals without moments, the gap's dE/d ln V was on average 1.0 eV from the measured one and its dE/dP 7 meV per GPa, though a soft crystal's error per GPa can be many times that; none of those tests used our PAW files with 4f in the core."}, "notes": ["With 4f held in the core, the band edges are those of the other electrons, and the real crystal may have a 4f level between them.", "The slopes leave out spin–orbit coupling, which can change them.", "The remaining notes are on the crystal's structure and ground state.", "Dy is calculated as trivalent, with its 4f electrons held in the core, so their moment and levels are left out. Its PAW file is pslibrary's, regenerated with an added f projector that was set by agreement with VASP.", "With spin–orbit coupling a gap in r²SCAN is usually too narrow, so it needn't be nearer the real one than the gap without.", "The ground state's values with spin–orbit coupling are our DFT code's without it, plus the changes that VASP finds in r²SCAN, since our DFT code can't add it with our PAW files that hold 4f electrons in the core."], "caution": "Some of these results are doubtful; see the notes after them.", "values": {"gap_slope_with_pressure_meV_per_GPa": -1.4, "gap_slope_with_log_volume_eV": 0.12, "least_direct_gap_slope_with_log_volume_eV": -0.62, "hydrostatic_bulk_modulus_GPa": 84.6}, "structure": {"cell": {"a": 9.536}, "sites": [["Dy", "12a", 0.375, 0, 0.25], ["Cu", "12b", 0.875, 0, 0.25], ["Sb", "16c", 0.0787, 0.0787, 0.0787]], "relaxed_in": "r²SCAN", "starting_structure": "a calculated one from the Materials Project"}, "ground_state": {"method": "r²SCAN", "program": "our DFT code", "energy_above_hull_meV_per_atom": 0, "band_gap_eV": 0.43, "band_gap_with_spin_orbit_eV": 0.33, "magnetic_order_without_4f_moments": "none"}, "notes_on_the_results": {"notes": ["With 2% less and more volume (steps of 0.02 in ln V), and the shape and atoms relaxed, the pressure changes by +1.77 and −1.62 GPa, which is a bulk modulus of 84.6 GPa.", "The r²SCAN gap changes by −3 meV when squeezed and by +2 meV when stretched, so dE/d ln V is 0.12 eV and dE/dP is −1.4 meV per GPa.", "The least direct gap changes by +12 meV when squeezed and by −12 meV when stretched, so its dE/d ln V is −0.62 eV and its dE/dP is 7.3 meV per GPa.", "A slope of under 1 eV in the volume is within the method's error, so even its sign is unsure.", "The remaining notes are on the crystal's structure and ground state.", "The ground state's band edges weren't searched for again with spin–orbit coupling, so its gap with that may be too wide.", "Without spin–orbit coupling, a narrow gap in r²SCAN of a compound of Sb, Te, Hg or Tl can be too wide as well as too narrow."]}, "run_times": {"this_property": ["Our DFT code, r²SCAN relaxation in a fixed cell, 3 runs (20 atoms, 5×5×5 k-mesh, 2 steps): 21 to 23 s each on 16 vCPUs (AMD EPYC), summing to 66 s.", "Our DFT code, r²SCAN single point with band energies, 3 runs (20 atoms, 4×4×4 k-mesh, bands at 10 k-points): 34 to 42 s each on 4 vCPUs (AMD EPYC), summing to 1.9 min.", "Together these used 25 vCPU-minutes."]}}